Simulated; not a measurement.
{"formula": "Cu2HgSiSe2S2", "space_group": "C2", "property": "band gap under pressure", "method": {"name": "r²SCAN, from cells of slightly less and more volume with the shape and atoms relaxed, at 0 K", "program": "dft", "known_error": "In our tests of r²SCAN on nine mostly stiff crystals without moments, the gap's dE/d ln V was on average 1.0 eV from the measured one and its dE/dP 7 meV per GPa, though a soft crystal's error per GPa can be many times that."}, "notes": ["The slopes leave out spin–orbit coupling, which can change them.", "The remaining notes are on the crystal's structure and ground state.", "r²SCAN puts Cu's and Ag's filled d levels too high, so such a compound's gap is typically 0.6 to 1.1 eV too narrow, and can close."], "values": {"gap_slope_with_pressure_meV_per_GPa": 39.4, "gap_slope_with_log_volume_eV": -2.87, "least_direct_gap_slope_with_log_volume_eV": -2.87, "hydrostatic_bulk_modulus_GPa": 72.8}, "structure": {"cell": {"a": 11.9, "b": 5.605, "c": 5.613, "beta": 117.3}, "sites": [["Cu", "4c", 0.2502, 0, 0.2799], ["Hg", "2a", 0, 0.506, 0], ["Si", "2b", 0, 0.0208, 0.5], ["Se", "4c", 0.1362, 0.79, 0.8533], ["S", "4c", 0.1277, 0.2273, 0.4072]], "relaxed_in": "r²SCAN", "starting_structure": "a calculated one from the Open Quantum Materials Database"}, "ground_state": {"method": "r²SCAN", "program": "dft", "energy_above_hull_meV_per_atom": 21, "band_gap_eV": 0.44, "band_gap_with_spin_orbit_eV": 0.44, "magnetic_order": "none"}, "notes_on_the_results": {"notes": ["With 2% less and more volume (steps of 0.02 in ln V), and the shape and atoms relaxed, the pressure changes by +1.53 and −1.38 GPa, which is a bulk modulus of 72.8 GPa. Each 1% of volume changes a by 0.36%, b by 0.30% and c by 0.31%, and the angles too.", "The r²SCAN gap changes by +58 meV when squeezed and by −57 meV when stretched, so dE/d ln V is −2.87 eV and dE/dP is 39.4 meV per GPa.", "The gap stays direct, so the least direct gap has nearly the same slope."]}, "run_times": {"this_property": ["r²SCAN relaxation in a fixed cell, 7 runs (8 atoms, 240 k-points): from 13 s (1 step) to 26 s (5 steps) on 16 vCPUs (AMD EPYC), summing to 2.3 min.", "r²SCAN single point with band energies, 3 runs (8 atoms, 128 k-points): from 20 s (bands at 42 k-points) to 23 s (bands at 64 k-points) on 4 vCPUs (AMD EPYC), summing to 65 s.", "Together these used 41 vCPU-minutes."]}}